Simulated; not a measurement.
{"material": "amorphous Si₅₀La₂₁Ti₁₉Al₁₀ oxide", "nominal_atomic_percent": {"Al": 3.51, "La": 7.38, "O": 64.85, "Si": 17.57, "Ti": 6.68}, "how_its_cells_were_made": "The learned potential PET-MAD-S 1.6 cooled 6 melts of about 100 atoms (starting temperature 3800 to 4300 K) at 84 to 95 K/ps, with its pressure corrected to DFT's, to 45% of their starting temperature, and then to 300 K in a few ps. VASP, in r²SCAN+rVV10 without spin, then relaxed each glass's atoms and volume at 0 K. Springs kept the hot anions from pairing. So fast a quench leaves more disorder than a real glass has, and the composition may really crystallise or unmix.", "cell": "Number 2 of 6. One cell's values scatter about the glass's.", "atoms_in_the_cell": {"Al": 4, "La": 8, "O": 64, "Si": 17, "Ti": 6}, "structure": {"method": "A learned potential's quench, last relaxed in r²SCAN+rVV10 by our DFT code.", "cubic_cell_side_angstrom": 11.085, "positions_angstrom": {"Al": [[4.86, 9.01, 1.48], [4.03, 4.87, 8.03], [9.27, 1.44, 10.45], [10.99, 6.48, 10.84]], "La": [[10.44, 2.17, 4.48], [1.59, 9.46, 4.1], [5.8, 2.25, 10.35], [2.8, 7.98, 10.12], [7.43, 6.98, 7.38], [10.81, 9.67, 0.88], [4.68, 6.05, 4.81], [2.56, 0.66, 0.64]], "O": [[9.24, 6.39, 3.29], [10.92, 7.34, 5.12], [3.69, 1.44, 9.55], [6.15, 0.17, 4.36], [8.37, 9.35, 0.19], [3.24, 5.07, 3.35], [8.21, 1.97, 4.13], [0.93, 7.8, 0.22], [10.04, 0.14, 9.45], [2.86, 2.68, 2.32], [2.69, 7.53, 5.31], [1.24, 10.58, 2.29], [9.63, 7.26, 9.98], [5.91, 4.28, 0.7], [0.93, 7.75, 7.41], [3.0, 1.79, 6.86], [4.63, 9.0, 3.25], [3.69, 4.23, 6.27], [10.8, 3.92, 8.48], [0.16, 3.09, 2.31], [5.67, 5.58, 7.17], [9.5, 1.23, 6.76], [10.96, 1.12, 0.54], [0.12, 8.14, 2.79], [6.95, 6.26, 9.7], [7.84, 6.69, 1.05], [6.38, 3.88, 5.28], [1.07, 3.34, 10.87], [6.44, 10.84, 10.04], [3.51, 9.59, 0.54], [2.43, 3.68, 8.66], [0.48, 10.42, 7.49], [9.49, 8.62, 6.86], [8.08, 1.9, 9.07], [5.04, 7.5, 0.52], [4.71, 1.62, 1.11], [3.99, 10.19, 5.42], [8.08, 4.29, 2.18], [10.66, 10.66, 4.99], [6.91, 1.89, 6.7], [6.23, 10.07, 1.46], [4.28, 2.28, 4.53], [8.21, 4.39, 7.6], [8.05, 0.85, 0.55], [10.19, 3.88, 5.87], [1.33, 10.17, 10.04], [4.25, 5.58, 9.79], [1.07, 5.71, 9.79], [7.86, 10.72, 7.68], [5.22, 3.45, 8.38], [5.96, 5.59, 3.01], [9.57, 3.07, 11.05], [10.22, 5.57, 1.01], [3.28, 8.81, 7.54], [0.64, 5.5, 3.44], [1.22, 1.43, 8.8], [9.9, 6.13, 7.26], [3.01, 6.28, 7.72], [1.77, 3.05, 4.81], [5.31, 10.31, 7.78], [7.09, 8.6, 8.99], [3.91, 0.37, 3.05], [5.62, 8.18, 6.24], [5.88, 2.83, 2.88]], "Si": [[9.83, 4.47, 7.29], [10.61, 7.46, 6.68], [7.28, 10.55, 0.39], [3.19, 2.85, 5.61], [0.5, 11.07, 8.99], [2.46, 7.5, 6.89], [4.31, 2.02, 2.73], [10.8, 6.79, 3.58], [8.86, 5.68, 1.87], [4.59, 9.34, 6.69], [1.02, 4.15, 9.44], [4.81, 10.46, 3.99], [8.12, 1.27, 7.6], [10.93, 2.75, 0.76], [6.44, 4.28, 2.27], [6.67, 10.09, 8.61], [2.69, 2.02, 8.44]], "Ti": [[10.01, 10.47, 6.6], [1.84, 4.09, 3.19], [8.03, 7.61, 10.57], [5.58, 5.92, 10.88], [6.49, 3.86, 7.07], [6.6, 2.02, 4.69]]}}, "density": {"method": "The volume that VASP's r²SCAN+rVV10 gave after the learned potential's quench.", "known_error": "It was 4% from the measured density (root mean square) in 45 oxide glasses and dense films.", "g_per_cm3": 3.67}, "thermal_conductivity": {"method": "Calculated by the harmonic theory of Allen and Feldman, in r²SCAN+rVV10 without spin, by our plane-wave PAW DFT code. That relaxed the cell's atoms again at its volume, to 0.003 eV/Å, and found its force constants by perturbation theory, at 500 eV and Γ. They were interpolated to 4×4×4 wavevectors, with the long-ranged forces of the Born charges. A mode's diffusivity sums its couplings to the others by the heat flux, and we gave that sum's delta function a Gaussian's standard deviation of 1.3 meV, which is four spacings of the lower half of the modes. The modes have Bose–Einstein statistics, and the structure is frozen at every temperature. Anharmonicity, the long free paths of sound waves, any electrons' heat and a film's interfaces are left out.", "known_error": "It usually reads low, and it failed its check on films. For about 55 bulk oxide glasses at room temperature, it gave a median 0.8 of the measured value, and 0.65 to 1.1 for eight in ten. About a quarter of those were measured as diffusivities, which we multiplied by our own heat capacities. For 19 oxide and nitride films the median was 0.8 too, but that range was 0.5 to 1.6, and it predicted the changes between one laboratory's films no better than assuming none. In–Zn and In–Ga–Zn oxides read 0.45 to 0.75, and no oxide of Hf or Zr could be checked. Other temperatures are nearly unchecked, and the cold values can be much lower still, as Si₃N₄'s was at 100 K.", "at_300_k_w_per_m_k": 0.734, "along_x_y_and_z_at_300_k_w_per_m_k": [0.718, 0.744, 0.739], "by_temperature_w_per_m_k": {"100 K": 0.369, "150 K": 0.508, "200 K": 0.607, "250 K": 0.68, "300 K": 0.734, "400 K": 0.807, "500 K": 0.851, "600 K": 0.88}}, "dielectric_response": {"method": "Perturbation theory in r²SCAN+rVV10 by our DFT code, on a shifted 2×2×2 mesh, with the ions' part from the harmonic modes at Γ. One soft mode can dominate that part in a cell.", "known_error": "These weren't themselves checked against measurements. In 356 oxide cells both constants were a median 2% above those of a method in VASP, whose static constant erred by about 25% against measured oxides. That one was 1.6 to 1.8 times too high for five of nine films with much La or Zr, and only 0.4 to 0.6 of the four highest measured constants, those of Nb₂O₅, SrTa₂O₆, LaLuO₃ and a bismuth borate.", "electronic_dielectric_constant": 3.08, "static_dielectric_constant": 10.0, "mean_born_charges_e": {"Al": 2.89, "La": 4.03, "O": -1.96, "Si": 3.38, "Ti": 3.97}}, "run_times": ["r²SCAN+rVV10 relaxation, perturbation theory with a field and Allen–Feldman sums in our DFT code (99 atoms): 462 s on 16 vCPUs (AMD EPYC)."]}